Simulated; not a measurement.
{"step": "cyclo[CH(O)CHCHCHCH]* → CHCHCHCHCHO*", "face": "Ni(111)", "about": "Part of a network of reactions for the thermal atomic layer deposition of Ni on itself. The slab was cut from the crystal at rev-vdW-DF2's lattice (a = 3.497 Å), and is 6.1 Å thick, with its lowest 50% of atoms held. It's a magnet in rev-vdW-DF2, with up to 0.7 μB on an atom, and the learned potentials that proposed its structures take no spin. In rev-vdW-DF2's tests of this slab with Cl, CO and an adatom, a finer k-mesh than the energies' moved an energy of adsorption by up to 0.01 eV (0.8%), a wider cell (where the site was the same) by 0.007 eV (0.4%), and more held layers by 0.01 eV (0.6%), where the percentages are of those energies' mean size. r²SCAN+rVV10 makes the clean slab a stronger magnet than rev-vdW-DF2 does (0.81 μB an atom against 0.65), and can stand apart on it: counted from CH₄ and H₂, it puts a C atom 0.48 eV higher, against at most 0.13 on the pure metals without spin.", "method": "Plane-wave PAW DFT in our DFT code. rev-vdW-DF2 made the structures and vibrations, from starts that learned potentials proposed, and r²SCAN+rVV10, optB88-vdW and RPBE are single points on those structures. optB88-vdW is close kin to rev-vdW-DF2, so their agreement shows little, and RPBE has no dispersion, so it binds large fragments too weakly. A star marks what is adsorbed. Each fragment is alone in its cell on a clean face, where a film that grows is crowded and rough. Energies are electronic, with no zero-point energy unless they say so. The slab is Ni64, with its lowest 32 atoms held, in a cell of 0.85 nm² by 22.5 Å, with a dipole correction. Its k-mesh is 2×2 shifted for structures and 3×3 shifted for energies, which are extrapolated from a Gaussian smearing of 0.2 eV. Each energy had a search for lower electronic states. rev-vdW-DF2's also tested for a magnet, and the other methods have spin only where it found one. Wavenumbers are with the slab held still, so by the reduced mass the stretch of a bond to one of its atoms is too low, by up to about half where that atom is much the lighter. Reactants and products are each at their lowest found, and apart, from runs that aren't among those timed here. Atoms count as bonded within 1.22 times the sum of their covalent radii plus 0.1 Å, and hollows of different stacking aren't told apart.", "search": "The learned potential PET-MAD began 18 scans and 40 guesses with the bonds half made, and refined the lowest, which it also tried at 24 other places. Another learned potential climbed from 32 copies of the lowest tops. DFT tried 4 of the lowest paths, and a lower one may exist. Moves between sites and conformers are taken to be faster than the step. One calculator jumped between all these structures, which is the likely cause of any warning on its trajectory's energy.", "known_errors": ["Against 15 barriers of small molecules on Ru, Rh, Ir and NiAl, derived from measurements (three are those of functionals that match molecular beams, one of them RPBE), the mean absolute error was 0.41 eV (46% of the mean size) in rev-vdW-DF2, 0.50 (55%) in r²SCAN+rVV10, 0.35 (39%) in optB88-vdW and 0.16 (18%) in RPBE. On average rev-vdW-DF2 put the 7 from the gas 0.56 eV (77%) too low, the 5 splittings on the surface 0.29 eV (31%) too low and the 3 recombinations 0.28 eV (22%) too high. In rev-vdW-DF2, 29 differences between them of over 0.2 eV (0.87 on average) were 58% off, and 86% had the right sign. So rev-vdW-DF2 missed our pass mark (0.2 eV and 25%, with differences under 50% off and 85% right in sign). RPBE met it. Trends between faces are barely tested. No measured case had a halogen, a precursor or a large ligand, or was on Mo or a silicide.", "A random 162 steps were searched again on PET-MAD alone, about three times as hard and from another seed. In rev-vdW-DF2 its top was over 0.1 eV lower (about 14% of a typical barrier) in 24, and that much higher in 11. Only 10 of the lower ones were converged saddles that lead to the products, and those were at most 0.5 eV lower.", "As a test of the program alone, VASP made r²SCAN+rVV10 single points on the same structures for 1099 steps of smaller fragments without spin. Its barriers differed from our DFT code's by a mean 0.004 eV (0.6% of their mean size), and by at most 0.03."], "outcome": "The top is a saddle that was converged on DFT's forces, with a negative curvature along its mode. DFT relaxations from its two sides gave the structures before and after it. Those could stop at 0.05 eV/Å, so either may be a shelf and no true minimum.", "top_above_the_reactants_eV": {"rev-vdW-DF2": 0.56, "r²SCAN+rVV10": 0.51, "optB88-vdW": 0.66, "RPBE": 0.69, "range": "0.18 eV, 30% of their mean size (0.15 eV without RPBE)"}, "reaction_energy_eV": {"rev-vdW-DF2": -0.24, "r²SCAN+rVV10": -0.34, "optB88-vdW": -0.19, "RPBE": -0.14, "range": "0.20 eV, 88% of their mean size (0.15 eV without RPBE)", "signs": "agree"}, "rates": {"about": "By transition-state theory, at kT/h over the highest in free energy of the top and the two sides, with no tunnelling, diffusion or count of equivalent paths. Where two fragments meet, a constant is per site, and is to be multiplied by both coverages. The adsorbate's atoms vibrate harmonically on a rigid slab, with imaginary modes and those under 50 cm⁻¹ raised to that, which understates the entropy of what is loosely bound.", "°C": [200, 300, 400], "forward": {"rev-vdW-DF2_zero_point_change_to_the_top_eV": -0.11, "rev-vdW-DF2_prefactor_over_the_top_at_300_°C_per_s": "1.1e+13", "log10_rate_constant_per_s": {"rev-vdW-DF2": [8.2, 9.1, 9.8], "r²SCAN+rVV10": [8.7, 9.5, 10.1], "optB88-vdW": [7.1, 8.2, 9.0], "RPBE": [6.8, 8.0, 8.8], "range": [1.9, 1.5, 1.3], "range_without_RPBE": [1.6, 1.3, 1.1]}}, "backward": {"rev-vdW-DF2_zero_point_change_to_the_top_eV": -0.03, "rev-vdW-DF2_prefactor_over_the_top_at_300_°C_per_s": "7.0e+12", "log10_rate_constant_per_s": {"rev-vdW-DF2": [4.6, 6.1, 7.1], "r²SCAN+rVV10": [4.1, 5.6, 6.7], "optB88-vdW": [4.1, 5.6, 6.7], "RPBE": [4.3, 5.8, 6.9], "range": [0.5, 0.5, 0.4], "range_without_RPBE": [0.5, 0.5, 0.4]}}}, "in_rev-vdW-DF2": {"apart": {"cyclo[CH(O)CHCHCHCH]*": "O to 2 Ni; C to 1 Ni (×4)", "CHCHCHCHCHO*": "C to 3 Ni; C to 1 Ni (×4); O to 2 Ni"}, "along_the_path": {"before": {"eV_against_the_top_on_the_structures_mesh": -0.37, "parting_C2–C4_Å": 1.56, "bonded": "O to 2 Ni; C to 1 Ni (×4); C to 2 Ni"}, "top": {"eV_against_the_top_on_the_structures_mesh": 0.0, "parting_C2–C4_Å": 1.99, "bonded": "O to 2 Ni; C to 1 Ni (×4); C to 3 Ni"}, "after": {"eV_against_the_top_on_the_structures_mesh": -0.44, "parting_C2–C4_Å": 2.66, "bonded": "O to 1 Ni; C to 1 Ni (×3); C to 3 Ni; C to 2 Ni"}}, "at_the_top": {"bonds_to_the_slab_Å": {"O1–Ni(s)": [1.95, 2.15], "C2–Ni(s)": [2.14], "C4–Ni(s)": [2.0, 2.03, 2.11], "C6–Ni(s)": [2.06], "C8–Ni(s)": [2.0], "C10–Ni(s)": [2.06]}, "own_bonds_Å": {"O1–C2": 1.36, "C4–C6": 1.46, "C6–C8": 1.46, "C2–C10": 1.5, "C8–C10": 1.47}, "bader_charge_e": -0.94, "bader_charges_e": {"O1": -1.05, "C2": 0.54, "C4": -0.36, "C6": -0.1, "C8": -0.11, "C10": -0.16}, "work_function_eV": {"clean": 5.33, "with_it": 4.26}, "d_band_centre_of_the_bonded_atoms_when_clean_eV": -1.46, "moment_of_the_cell_μB": {"clean": 41.45, "with_it": 40.16}, "largest_move_of_a_slab_atom_Å": 0.12, "wavenumbers_cm-1": "277i 86 125 190 306 328 349 402 440 498 509 522 674 734 755 840 846 895 944 969 997 1030 1086 1134 1188 1275 1283 1305 2841 2907 2912 3030 3061", "structure_Å": "O1 0.00 0.00 1.65; C2 1.12 0.66 2.04; H3 1.44 0.32 3.04; C4 2.95 0.13 1.48; H5 3.14 -0.81 2.05; C6 3.60 1.35 1.94; H7 4.50 1.34 2.56; C8 2.70 2.50 2.03; H9 2.98 3.37 2.63; C10 1.29 2.14 1.84; H11 0.52 2.79 2.32; Ni(s) 0.44 -1.41 0.09; Ni(s) -0.81 0.75 0.04; Ni(s) 1.74 0.70 -0.01; Ni(s) 3.00 -1.41 0.04; Ni(s) 4.25 0.79 0.07; Ni(s) 2.99 2.94 0.11; Ni(s) 0.52 2.88 0.09"}}, "run_times": ["a search for a fragment's poses with the learned potential PET-MAD (75 atoms): 889 s on 16 vCPUs (Intel Xeon).", "a search for a step's saddles with the learned potential PET-MAD (75 atoms): 1,680 s on 16 vCPUs (Intel Xeon).", "rev-vdW-DF2 search for a saddle and its ends in our DFT code, with the learned potential PET-MAD choosing the steps, 2 runs (75 atoms): 613 to 1,115 s each on 16 vCPUs (AMD EPYC).", "rev-vdW-DF2 relaxation of a slab in our DFT code (64 atoms): 78 s on 16 vCPUs (AMD EPYC).", "rev-vdW-DF2 single point on a slab in our DFT code, with a search for lower electronic states, 3 runs (64 to 75 atoms): 145 to 168 s each on 16 vCPUs (AMD EPYC, Intel Xeon).", "r²SCAN+rVV10 single point on a slab in our DFT code, with a search for lower electronic states, 2 runs (64 to 75 atoms): 550 to 1,122 s each on 16 vCPUs (Intel Xeon).", "optB88-vdW single point on a slab in our DFT code, with a search for lower electronic states, 2 runs (64 to 75 atoms): 158 to 298 s each on 16 vCPUs (AMD EPYC).", "RPBE single point on a slab in our DFT code, with a search for lower electronic states, 2 runs (64 to 75 atoms): 277 to 316 s each on 16 vCPUs (Intel Xeon).", "searches for saddles and their ends with a learned potential, and not DFT (75 atoms): 20 s on one shared H100.", "rev-vdW-DF2 force constants of an adsorbate by finite differences in our DFT code, 2 runs (75 atoms): 530 to 2,237 s each on 16 vCPUs (AMD EPYC, Intel Xeon)."]}